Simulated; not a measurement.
{"formula": "BaRuO4Br", "space_group": "C2/m", "property": "band gap", "method": {"name": "HSE06, without phonons or spin–orbit coupling", "program": "dft", "known_error": "In our one test on a magnet of a 4d or 5d metal HSE06's gap was about 2 eV wider than the measured one, and in 44 magnetic insulators of 3d metals it missed by 0.7 eV on average."}, "notes": ["Whether the gap is direct is judged in the zone of the magnetic cell, which is twice as large as the crystal's primitive cell and folds its bands.", "An atomic sphere holds only a third to three quarters of a 4d or 5d ion's spin.", "The remaining notes are on the crystal's structure and ground state.", "r²SCAN can choose the wrong magnetic order, or give one to a crystal that really has none."], "caution": "The crystal's structure or ground state is in some doubt; see the notes after the results.", "values": {"band_gap_eV": 0.9, "gap_type": "indirect", "least_direct_gap_eV": 0.93, "sizes_of_the_largest_moments_within_atomic_spheres_μB": {"Ru": 0.38, "O": 0.12}}, "structure": {"cell": {"a": 11.235, "b": 8.019, "c": 7.469, "beta": 100.97}, "sites": [["Ba", "4i", 0.2202, 0, 0.1407], ["Ru", "4i", 0.373, 0, 0.7427], ["Br", "4i", 0.0419, 0, 0.7549], ["O", "4i", 0.2966, 0, 0.5221], ["O", "4i", 0.4725, 0, 0.2253], ["O", "8j", 0.1717, 0.3303, 0.1398]], "relaxed_in": "r²SCAN", "starting_structure": "a calculated one from the Alexandria database"}, "ground_state": {"method": "r²SCAN", "program": "dft", "energy_above_hull_meV_per_atom": 95, "band_gap_eV": 0.27, "magnetic_order": "antiferromagnetic"}, "notes_on_the_results": {"notes": ["The remaining notes are on the crystal's structure and ground state.", "The ground state leaves out spin–orbit coupling, which is strong on Ru, and can change or remove the moments, and with them the order and any gap."]}, "run_times": {"this_property": ["HSE06 single point with band energies, 3 runs (28 atoms, 12 k-points, spin-polarised): from 63 s (bands at 7 k-points) to 81 s (bands at 5 k-points) on 32 vCPUs (Intel Xeon), summing to 3.5 min.", "PBEsol+U single point, 4 runs (28 atoms, 4 k-points, spin-polarised): 14 to 19 s each on 4 vCPUs (Intel Xeon), summing to 66 s.", "PBEsol+U search for the lowest filling of the orbitals (28 atoms, 4 k-points, spin-polarised, light settings): 3.1 min on 4 vCPUs (Intel Xeon).", "Together these used 2.2 vCPU-hours."]}}